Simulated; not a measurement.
{"formula": "BaIn2O4", "space_group": "P2_1/c", "property": "relaxed structure and ground state", "method": {"name": "rev-vdW-DF2", "program": "VASP 6.6.1", "in_general": "The crystal is relaxed with density functional theory in VASP, a plane-wave PAW code, using rev-vdW-DF2, a nonlocal van der Waals functional, with spin. DFT starts from a learned potential's guess (PET-MAD or PET-OMat) where that lies near the starting structure, and from the starting structure too where the guess goes far. A few collinear magnetic orders are tried wherever a moment survives, and the relaxation keeps the starting symmetry unless such an order lowers it. All this is at 0 K, for perfectly ordered crystals, without zero-point energy, spin–orbit coupling or a Hubbard U. VASP gives the energies, forces and stresses, and our own optimiser moves the atoms and the cell, with the stress corrected for the finite cutoff."}, "structure": {"cell": {"a": 10.45, "b": 5.875, "c": 14.517, "beta": 109.86}, "sites": [["Ba", "4e", 0.0804, 0.2446, 0.4393], ["Ba", "4e", 0.2453, 0.7437, 0.3087], ["In", "4e", 0.0819, 0.244, 0.1866], ["In", "4e", 0.2723, 0.7483, 0.5694], ["In", "4e", 0.379, 0.2453, 0.6924], ["In", "4e", 0.444, 0.2455, 0.4455], ["O", "4e", 0.0095, 0.0231, 0.2706], ["O", "4e", 0.0908, 0.6906, 0.4461], ["O", "4e", 0.1879, 0.043, 0.6134], ["O", "4e", 0.2153, 0.5081, 0.6554], ["O", "4e", 0.282, 0.1981, 0.8167], ["O", "4e", 0.3663, 0.5781, 0.9785], ["O", "4e", 0.4187, 0.0539, 0.0654], ["O", "4e", 0.4622, 0.5969, 0.1902]], "relaxed_in": "rev-vdW-DF2", "starting_structure": "a calculated one from the Materials Project", "before_relaxation": {"space_group": "P2_1/c", "cell": {"a": 10.577, "b": 5.93, "c": 14.674, "beta": 109.97}, "sites": [["Ba", "4e", 0.0797, 0.2437, 0.4388], ["Ba", "4e", 0.2447, 0.7424, 0.3093], ["In", "4e", 0.0822, 0.2426, 0.1863], ["In", "4e", 0.2733, 0.7492, 0.5704], ["In", "4e", 0.3788, 0.2457, 0.6939], ["In", "4e", 0.4443, 0.2461, 0.4468], ["O", "4e", 0.0093, 0.0172, 0.2682], ["O", "4e", 0.0907, 0.6934, 0.4469], ["O", "4e", 0.1883, 0.0432, 0.6146], ["O", "4e", 0.2167, 0.5073, 0.6556], ["O", "4e", 0.2835, 0.2016, 0.8177], ["O", "4e", 0.3674, 0.5788, 0.9798], ["O", "4e", 0.4186, 0.0523, 0.0652], ["O", "4e", 0.4602, 0.5962, 0.1917]]}}, "values": {"volume_Å3_per_atom": 14.97, "density_g_per_cm3": 6.83, "formation_energy_eV_per_atom": -2.037, "band_gap_eV": 1.3, "least_direct_gap_eV": 1.3, "magnetic_order": "none"}, "notes_on_the_results": {"notes": ["Relaxed BaIn₂O₄: space group P2_1/c, 56 atoms in the primitive cell, 14.97 Å³ per atom, 6.83 g/cm³", "Neighbours: Ba1 has 11 O at 2.62 to 3.42 Å [1 more O at 3.59 Å]. Ba2 has 9 O at 2.58 to 3.39 Å [1 more O at 3.54 Å]. In1 has 6 O at 2.09 to 2.32 Å [InO₆ octahedron, uneven bonds, angles 79 to 97°]. In2 has 6 O at 2.10 to 2.36 Å [InO₆ octahedron, uneven bonds, angles 78 to 105°]. In3 and In4 have 6 O at 2.08 to 2.63 Å. O1 has 2 In at 2.09 and 2.10 Å (162° apart) and 4 Ba (3 at 2.65 to 2.85 and 1 at 3.30 Å). O2 has 2 In at 2.15 and 2.17 Å (162° apart) and 4 Ba at 2.62 to 3.26 Å. O3 and O4 have 3 In at 2.10 to 2.27 Å and 3 Ba (1 at 2.59 to 2.67 and 2 at 3.14 to 3.35 Å). O5 has 3 In (1 at 2.08, 1 at 2.32 and 1 at 2.37 Å) and 3 Ba (1 at 2.62, 1 at 3.20 and 1 at 3.30 Å). O6 has 3 In (2 at 2.15 and 1 at 2.18 Å) and 2 Ba at 2.58 and 3.42 Å. O7 has 4 In at 2.19 to 2.36 Å. O8 has 4 In (3 at 2.14 to 2.34 and 1 at 2.63 Å) and 1 Ba at 3.39 Å. The shortest In–In distance is 3.04 Å and Ba–In 3.44 Å.", "Formation energy: −2.037 eV per atom, from bcc Ba (space group Im-3m), tetragonal In (space group I4/mmm) and O₂ molecules.", "Magnetism: no moments survive from a start with parallel spins.", "Band gap (rev-vdW-DF2): 1.30 eV, direct, at Γ."]}, "run_times": {"this_calculation": ["The learned potential PET-MAD, first guess at the structure, which DFT may not use (56 atoms): 16 s on 4 vCPUs (Intel Xeon).", "VASP, rev-vdW-DF2 single point, 2 runs (56 atoms): 15 min (9 k-points, spin-polarised, light settings) and 33 min (30 k-points) on 32 vCPUs (AMD EPYC).", "The learned potential PET-OMat, finite-difference Hessian to precondition DFT's relaxation (56 atoms): 18 s on 4 vCPUs (AMD EPYC).", "VASP, rev-vdW-DF2 relaxation (56 atoms, 9 k-points, 4 steps): 37 min on 32 vCPUs (AMD EPYC).", "VASP, rev-vdW-DF2 single point with band energies (56 atoms, 12 k-points, bands at 55 k-points): 56 min on 32 vCPUs (AMD EPYC).", "Together these used 76 vCPU-hours."]}}